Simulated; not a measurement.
{"formula": "Ag2Zr(SeO3)2F2", "space_group": "Cmce", "property": "point defect", "of": {"defect": "V on Zr's site"}, "method": {"name": "HSE06 supercell at one k-point, with the atoms held where r²SCAN left them after a search in PBEsol, and corrected for its size", "program": "VASP 6.6.1, with our DFT code for the band gap and the permittivities, and pydefect 0.10.1 for the correction", "known_error": "Twelve levels of V to Ni in five semiconductors, none an oxide or halide, lay 0.2 eV too near the valence band on average and up to 0.75."}, "notes": ["Charges from +1 to −3 were calculated, in a supercell of 104 atoms whose images lie 9.7 Å apart. There, at one mean-value k-point, away from Γ, VASP relaxed 29 defect structures with PBEsol, and then, with r²SCAN, the best at each charge that the defect held. A relaxation stops, often at its first step in the second functional, once it is predicted to gain under 4 meV more in the first or 8 meV in the second, and that gain is counted. One that runs out of steps may have up to 50 meV left. The size correction (after Kumagai and Oba) uses a static permittivity of 8.8 to 10.7 by axis.", "VASP then ran HSE06 on four of the defect's structures and on the perfect cell, with the atoms held. Those are the states that were stable in r²SCAN or might become so, with any other spin that lay lowest in PBEsol but that neither of the two could hold, and the hybrid hasn't tested any other charge. The valence-band top is the perfect cell's highest level, moved by r²SCAN's step from its k-point to the true top, and the gap of 3.8 eV is HSE06's by our DFT code.", "Only the nearest neighbours are listed, so longer bonds may be left out.", "The remaining notes are on the crystal's structure and ground state.", "r²SCAN puts Cu's and Ag's filled d levels too high, so such a compound's gap is typically 0.8 to 1.5 eV too narrow, and can close."], "caution": "Some of these results are doubtful; see the notes after them.", "values": {"host_band_gap_eV": 3.75, "stable_charges": [0, -1], "transition_levels": [{"charges": "0/-1", "above_valence_band_eV": 1.0, "below_conduction_band_eV": 2.75}]}, "structure": {"cell": {"a": 7.404, "b": 31.432, "c": 6.29}, "sites": [["Ag", "8d", 0.2204, 0, 0], ["Ag", "8e", 0.25, 0.2328, 0.25], ["Zr", "8e", 0.25, 0.1193, 0.25], ["Se", "8f", 0, 0.0756, 0.6623], ["Se", "8f", 0, 0.182, 0.8721], ["O", "8f", 0, 0.0243, 0.7364], ["O", "8f", 0, 0.2353, 0.9161], ["O", "16g", 0.183, 0.0741, 0.491], ["O", "16g", 0.1823, 0.1685, 0.0259], ["F", "8f", 0, 0.0933, 0.1215], ["F", "8f", 0, 0.1453, 0.3869]], "relaxed_in": "r²SCAN", "starting_structure": "a measured one from the Crystallography Open Database"}, "ground_state": {"method": "r²SCAN", "program": "our DFT code", "energy_above_hull_meV_per_atom": 0, "magnetic_order": "none"}, "notes_on_the_results": {"notes": ["As the Fermi level rises through the gap, the defect's charge goes from 0 to −1. (0/−1) lies 1.00 eV above the valence-band top and 2.75 eV below the conduction-band bottom. No positive state was found to be stable in the gap (though the crossing (+1/0) lies only 0.07 eV inside the valence band).", "Counting from the valence-band top, the study from r²SCAN's energies, in the same gap, has (+1/0) at 0.68 eV; (0/−1) at 1.50 eV; (−1/−2) at 3.69 eV.", "At a charge of 0, with one unpaired electron and 89% of the atoms' spin on one V, it has 4 O at 1.99 Å and 4 F at 2.13 to 2.16 Å, where Zr had 4 O at 2.14 Å and 4 F at 2.19 Å. At a charge of −1, with two unpaired electrons and 97% of the atoms' spin on one V, it has 4 O at 2.04 to 2.13 Å and 3 F at 2.06 to 2.10 Å, where Zr had 4 O at 2.14 Å and 4 F at 2.19 Å (of which 1 F is now 2.76 Å away).", "At a charge of −2 at least one starting structure didn't settle, or rearranged the whole cell, and is left out. Where V has a partly filled d or f shell, its levels are less sure, since its structures and spins come from semilocal functionals, and a hybrid too can misplace such a shell.", "HSE06 often makes so wide a gap too narrow, by a few tenths of an eV or, in the widest, by over 2 eV, so levels may lie further from one edge or both than is given, and one just inside the true gap may be missed."]}, "run_times": {"this_property": ["Our DFT code, r²SCAN single point (52 atoms, 12 k-points): 22 s on 4 vCPUs (AMD EPYC).", "Our DFT code, HSE06 single point (52 atoms, 12 k-points): 2.9 min on 32 vCPUs (AMD EPYC).", "Our DFT code, r²SCAN single point with band energies (52 atoms, 32 k-points, bands at 4 k-points): 14 s on 16 vCPUs (AMD EPYC).", "Our DFT code, r²SCAN DFPT Γ-point phonons, permittivity and Born charges with their ground state (52 atoms, 32 k-points, further k-points of its own for the field's response): 7.3 min on 16 vCPUs (AMD EPYC).", "pydefect, finite-size charge corrections, 32 runs: 2 to 4 s each on 4 vCPUs, summing to 75 s.", "Its runs, timed or not, include those on the perfect crystal, and the semilocal search for the defect's structures."]}}